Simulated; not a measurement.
{"formula": "Fe3Al", "space_group": "P2/m", "property": "plasma frequency and Fermi velocity", "method": {"name": "r²SCAN", "program": "The DFT code and BoltzTraP2 26.3.1", "known_error": "In our tests on 28 metals, its plasma frequencies missed the measured ones by 13% in the median and were mostly too high, most of all in the magnets Fe and FeSn, at 1.7 and 2.6 times the measured."}, "notes": ["BoltzTraP2 interpolated the bands from 8910 irreducible k-points. The sums over the Fermi surface are at 300 K, without spin–orbit coupling. The plasma frequency is Drude's, unscreened. All electrons are taken to have one mean free path λ, which isn't calculated. Correlations that make electrons heavier are left out.", "These are the figures of the magnetic order that is given, and can change much with that order.", "The remaining notes are on the crystal's structure and ground state.", "r²SCAN puts the magnetic metals Cr, Fe and Co too low in energy beside many of their compounds, so one that has been made can seem unstable, most of all where that element is among its competing phases.", "r²SCAN can give a metal moments that are too large, or that the real one lacks, and can choose the wrong order."], "caution": "The crystal's structure or ground state is in some doubt; see the notes after the results.", "structure": {"cell": {"a": 2.527, "b": 4.047, "c": 4.861, "beta": 100.58}, "sites": [["Fe", "1a", 0, 0, 0], ["Fe", "2n", 0.2333, 0.5, 0.756], ["Al", "1g", 0.5, 0, 0.5]], "relaxed_in": "r²SCAN", "starting_structure": "a calculated one from the Alexandria database"}, "values": {"plasma_frequency_eV": 5.67, "rms_fermi_velocity_1e5_m_per_s": 5.89, "resistivity_times_mean_free_path_1e-16_ohm_m2": 10.5, "lowest_plasma_frequency_eV": 5.39, "highest_plasma_frequency_eV": 5.82, "resistivity_times_mean_free_path_along_best_axis_1e-16_ohm_m2": 9.56, "resistivity_times_mean_free_path_along_worst_axis_1e-16_ohm_m2": 11.5, "spin_polarisation_of_current_percent": 67}, "ground_state": {"method": "r²SCAN", "program": "dft", "energy_above_hull_meV_per_atom": 47, "magnetic_order": "ferromagnetic"}, "notes_on_the_results": {"notes": ["The plasma frequency is 5.82 eV along b, 5.79 at 19° from [10−1] and 5.39 at 16° from [101], with a root mean square of 5.67.", "The resistivity times λ is 9.56 × 10⁻¹⁶ Ω m² at 12° from [10−1], 10.7 along b and 11.5 at 23° from [101], with a harmonic mean of 10.5.", "The mean plasma frequency is 5.18 eV for the majority spin and 2.31 eV for the minority spin, which add in squares. In these sums the two spins have 0.17 and 0.26 states per eV and atom, with root-mean-square velocities of 8.51 and 3.10 × 10⁵ m/s. With one relaxation time, the current's spin polarisation is 67%, in favour of the majority spin.", "The remaining notes are on the crystal's structure and ground state.", "The crystal lies 47 meV per atom above another structure of this formula, one from our own calculations in space group R-3m."]}, "run_times": {"this_property": ["r²SCAN single point with band energies, 19 runs (4 atoms, 4,508 k-points, spin-polarised): from 12 s to 39 s (both of those: bands at 990 k-points) on 16 vCPUs, summing to 8.2 min.", "BoltzTraP2, band interpolation and Boltzmann transport, 2 runs (4 atoms, 9 bands): 16 s (424 irreducible k-points) and 18 s (1,094 irreducible k-points) on 4 vCPUs (AMD EPYC).", "BoltzTraP2, band interpolation and Boltzmann transport, 2 runs (4 atoms, 9 bands): 40 s (3,270 irreducible k-points) and 5.7 min (8,910 irreducible k-points) on 32 vCPUs (AMD EPYC).", "Together these used 5.6 vCPU-hours."]}}